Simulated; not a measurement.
{"formula": "LiVO2", "space_group": "C2/m", "property": "band gap and magnetic moments under pressure", "method": {"name": "r²SCAN+U (U = 1 eV on V), from cells of slightly less and more volume with the shape and atoms relaxed, at 0 K", "program": "dft", "known_error": "In our tests of r²SCAN on nine mostly stiff crystals without moments, the gap's dE/d ln V was on average 1.0 eV from the measured one and its dE/dP 7 meV per GPa, though a soft crystal's error per GPa can be many times that, and those tests say nothing of a magnet's slopes."}, "notes": ["The remaining notes are on the crystal's structure and ground state.", "In our tests on oxides, the gap in r²SCAN with a U missed measured ones by 0.5 eV on average, and was about as often too wide as too narrow.", "r²SCAN+U can choose the wrong magnetic order, or give one to a crystal that really has none.", "With a U, an order of the d orbitals can distort a crystal far more than it really does."], "caution": "The crystal's structure or ground state is in some doubt; see the notes after the results.", "structure": {"cell": {"a": 5.087, "b": 2.905, "c": 5.153, "beta": 110.09}, "sites": [["Li", "2a", 0, 0, 0], ["V", "2d", 0, 0.5, 0.5], ["O", "4i", 0.2402, 0, 0.7315]], "relaxed_in": "r²SCAN+U (U = 1 eV on V)", "starting_structure": "a calculated one from the Materials Project"}, "values": {"gap_slope_with_pressure_meV_per_GPa": -8.5, "gap_slope_with_log_volume_eV": 1.08, "least_direct_gap_slope_with_log_volume_eV": 1.05, "log_moment_slope_with_log_volume": 0.28, "hydrostatic_bulk_modulus_GPa": 127}, "ground_state": {"method": "r²SCAN+U", "program": "dft", "energy_above_hull_meV_per_atom": 0, "band_gap_eV": 1.01, "magnetic_order": "antiferromagnetic", "kind_of_order_is_decided_in_this_method": false}, "notes_on_the_results": {"notes": ["With 2% less and more volume (steps of 0.02 in ln V), and the shape and atoms relaxed, in the same magnetic order, the pressure changes by +2.66 and −2.44 GPa, which is a bulk modulus of 127 GPa. Each 1% of volume changes a by 0.33%, b by 0.25% and c by 0.42%, and the angles too.", "The r²SCAN+U gap changes by −22 meV when squeezed and by +21 meV when stretched, so dE/d ln V is 1.08 eV and dE/dP is −8.5 meV per GPa.", "The least direct gap changes by −21 meV when squeezed and by +21 meV when stretched, so its dE/d ln V is 1.05 eV and its dE/dP is −8.2 meV per GPa.", "The integral of the spin density's size, which is 0.49 μB per atom, changes by −0.57% when squeezed and by +0.55% when stretched, so d ln m/d ln V is 0.28.", "The remaining notes are on the crystal's structure and ground state.", "The crystal's relaxation began in space group R-3m with 4 atoms in the primitive cell, and didn't keep that symmetry.", "The magnetic order is undecided, since the states that were compared may fill their orbitals differently."]}, "run_times": {"this_property": ["r²SCAN+U relaxation in a fixed cell, 7 runs (8 atoms, 560 k-points, spin-polarised): from 8 s (1 step) to 20 s (4 steps) on 16 vCPUs (AMD EPYC), summing to 85 s.", "r²SCAN+U single point with band energies, 3 runs (8 atoms, 560 k-points, bands at 115 k-points, spin-polarised): 6 to 8 s each on 16 vCPUs (AMD EPYC), summing to 21 s.", "Together these used 28 vCPU-minutes."]}}